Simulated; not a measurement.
{"material": "Fm-3m Al(110) on Fm-3m PtSn₂(110)", "family": "joints between two conductors", "design": {"substrate": "PtSn2", "film": "Al", "fit": 1}, "method": "One abrupt interface between two stoichiometric slabs in vacuum, at 0 K, with the film strained to the substrate. Indices are on the axes of each space group's standard setting. Each crystal was relaxed beforehand in r²SCAN+rVV10 in VASP. The learned potential PET-MAD ranked its faces and endings, and with D3 chose the arrangement, and but for magnetic metals and some other magnets set the film's thinning and inner displacements and each slab's far face, which DFT holds as they are. r²SCAN+rVV10 in our DFT code (PAW, 480 eV, dipole correction) relaxed up to 6 Å on each side of the interface, and the same atoms of each slab alone, for up to three pairs of endings. The values are those of the pair with the highest work of separation less the cost of its two cuts, which is the potential's less what the bare slabs gain in DFT.", "check_against_measurements": {"summary": "The works were compared with published values for 30 pairs. The 6 pairs of solid elements, whose values rest on estimated surface energies, were 0.27 J/m² off (root mean square), but the 24 of a metal on a carbide, nitride or boride, mostly measured as liquid drops and then raised by 28% (the median by which the solid metals' calculated surface energies exceed their liquids' measured surface tensions), were 1.3 J/m² too high on average, and their differences hardly beat predicting none (1.15 against 1.26 J/m²). The work functions of 41 faces, nearly all of elements, were 0.31 eV off, and 0.11 eV too low on average. Works between other compounds, and the distance, are unchecked. About a fifth of the library was added after this comparison: most of its magnets, ordered alloys and semimetals, every crystal of over 24 atoms, and those with Pr, Nd or a noble gas.", "properties": {"work of separation": {"bar": "missed, with an error in a change of 1.18 J/m², against a bar of 0.45 and 1.44 for predicting no change", "least_change_taken_as_resolved": "1.45 J/m²"}, "contact potential": {"bar": "missed, with an error in a change of 0.41 eV, against a bar of 0.30 and 0.82 for predicting no change", "least_change_taken_as_resolved": "0.45 eV"}}}, "warnings": ["Nothing tests how far the two crystals would react in time, or whether this interface could be grown. Other faces, endings or oxygen contents can give very different values."], "substrate": {"formula": "PtSn2", "space_group": "Fm-3m", "lattice_lengths_A": [6.455, 6.455, 6.455], "face": "(110)", "cells_in_the_ending": 1, "outer_planes_before_relaxing": "PtSn₂, PtSn₂ at 2.3 Å", "on_the_relaxed_bare_face": "each element's outermost atom lies at a depth of 0.0 Å for Sn and 0.4 Å for Pt", "bare_work_function_eV": 4.51}, "film": {"formula": "Al", "space_group": "Fm-3m", "lattice_lengths_A": [3.978, 3.978, 3.978], "face": "(110)", "cells_in_the_ending": 1, "outer_planes_before_relaxing": "Al, Al at 1.4 Å, Al at 2.8 Å", "note": "The lattice lengths are the unstrained crystal's, and the bare levels the strained film's.", "bare_work_function_eV": 4.17}, "fit": "8 cells of Al(110) on 3 of PtSn₂(110), with [001] along [1-1-2], in 88.4 Å² and 126 atoms; the film is strained by −0.6% and −0.6% in the plane and +0.8% along its normal", "values": {"work_of_separation_J_per_m2": 1.47, "shortest_distance_across_A": 2.52, "contact_potential_eV": -0.34}, "standard_errors": {}, "definitions": {"work_of_separation_J_per_m2": "The energy to part the interface into two relaxed slabs, with the film still strained.", "shortest_distance_across_A": "The shortest distance between an atom of the substrate and one of the film.", "contact_potential_eV": "The film's work function less the substrate's, on the bare faces that join."}, "search": ["the learned potential PET-MAD, with D3's dispersion, relaxed 32 placings, and has a work of separation of 1.78 J/m² for this one", "PtSn₂ ends, before relaxing and in one cell of its face, in PtSn₂, PtSn₂ at 2.3 Å"], "other_endings": [], "bonding": "shortest distance across 2.52 Å (Al–Pt, the film's atom first); contacts within 1.17 times their covalent radii and 0.7 Å of both atoms' shortest: Al–Pt 6.8 per nm² at 2.52–2.69 Å, Al–Sn 11.3 per nm² at 2.73–2.99 Å", "structure": {"cell_A": [[4.564, 6.455, 0.0], [-9.129, 6.455, 0.0], [0.0, 0.0, 38.4]], "symbols": "Pt Sn Sn Pt Sn Sn Pt Sn Sn Pt Sn Sn Pt Sn Sn Pt Sn Sn Pt Sn Sn Pt Sn Sn Pt Sn Sn Pt Sn Sn Pt Sn Sn Pt Sn Sn Pt Sn Sn Pt Sn Sn Pt Sn Sn Pt Sn Sn Pt Sn Sn Pt Sn Sn Al Al Al Al Al Al Al Al Al Al Al Al Al Al Al Al Al Al Al Al Al Al Al Al Al Al Al Al Al Al Al Al Al Al Al Al Al Al Al Al Al Al Al Al Al Al Al Al Al Al Al Al Al Al Al Al Al Al Al Al Al Al Al Al Al Al Al Al Al Al Al Al", "substrate_atoms": 54, "positions_from_the_learned_potential_A": [[-2.29, 9.69, 6.93], [-4.57, 11.32, 6.67], [-4.57, 8.04, 6.66], [-4.56, 6.46, 9.11], [-2.28, 8.05, 9.02], [-6.85, 4.87, 9.03], [-2.28, 9.68, 11.32], [-4.56, 11.3, 11.32], [-4.56, 8.07, 11.32], [-4.56, 6.45, 13.6], [-2.28, 8.07, 13.6], [-2.28, 11.3, 13.6], [-2.25, 9.7, 15.88], [-4.57, 11.26, 15.93], [-4.56, 8.09, 15.93], [-4.56, 6.71, 18.33], [-2.18, 8.13, 18.25], [-6.6, 4.86, 18.16], [2.28, 3.23, 6.93], [-0.0, 4.87, 6.67], [-0.0, 1.59, 6.66], [-0.0, 0.0, 9.11], [-6.85, 8.05, 9.02], [2.28, 4.87, 9.03], [-6.85, 9.68, 11.32], [0.0, 4.84, 11.32], [-0.0, 1.61, 11.32], [0.0, 0.0, 13.6], [-6.85, 8.07, 13.6], [2.28, 4.84, 13.6], [2.25, 3.2, 15.89], [-0.0, 4.84, 15.88], [-0.02, 1.57, 15.85], [-4.57, 12.63, 18.33], [-7.09, 8.03, 18.16], [2.18, 4.77, 18.25], [-2.29, 3.23, 6.93], [-4.57, 4.87, 6.67], [-0.0, 8.04, 6.66], [-0.0, 6.46, 9.11], [2.28, 8.05, 9.02], [-2.28, 4.87, 9.03], [-2.28, 3.23, 11.32], [-4.56, 4.84, 11.32], [-0.0, 8.07, 11.32], [0.0, 6.45, 13.6], [2.28, 8.07, 13.6], [-2.28, 4.84, 13.6], [-2.28, 3.22, 15.84], [-4.54, 4.88, 15.85], [0.0, 8.06, 15.88], [-0.0, 6.45, 18.11], [-2.16, 1.61, 18.14], [-2.4, 4.83, 18.14], [1.16, 3.22, 31.74], [1.15, 5.64, 30.4], [3.43, 6.45, 28.93], [1.15, 5.64, 27.55], [1.15, 3.22, 26.1], [1.15, 5.64, 24.7], [1.15, 3.22, 23.31], [1.26, 5.64, 21.95], [1.28, 3.22, 20.47], [3.44, 6.44, 31.74], [-1.13, 2.41, 30.4], [1.15, 3.22, 28.93], [-1.13, 2.41, 27.55], [3.43, 6.45, 26.1], [-1.14, 2.42, 24.67], [3.48, 6.5, 23.31], [-1.09, 2.57, 21.73], [3.42, 6.63, 20.55], [-1.13, 4.83, 31.74], [-1.13, 7.25, 30.4], [1.15, 8.06, 28.93], [-1.13, 7.25, 27.55], [-1.13, 4.84, 26.1], [-1.13, 7.25, 24.71], [-1.15, 4.83, 23.26], [-1.25, 7.25, 21.96], [-0.76, 5.14, 20.3], [1.16, 8.06, 31.74], [-3.41, 4.02, 30.4], [-1.13, 4.83, 28.93], [-3.41, 4.03, 27.55], [1.15, 8.06, 26.1], [-3.41, 4.02, 24.67], [1.16, 8.06, 23.25], [-3.46, 3.87, 21.72], [0.76, 7.74, 20.3], [-3.41, 6.44, 31.74], [-3.41, 8.86, 30.4], [-1.13, 9.67, 28.93], [-3.41, 8.87, 27.55], [-3.42, 6.45, 26.1], [-3.41, 8.86, 24.69], [-3.46, 6.4, 23.31], [-3.43, 8.89, 21.86], [-3.41, 6.27, 20.55], [-1.13, 9.67, 31.74], [-5.69, 5.64, 30.4], [-3.41, 6.45, 28.93], [-5.7, 5.64, 27.55], [-1.13, 9.68, 26.1], [-5.71, 5.63, 24.7], [-1.13, 9.68, 23.31], [-5.76, 5.59, 21.86], [-1.26, 9.67, 20.47], [-5.69, 8.06, 31.74], [-5.69, 10.48, 30.4], [-3.41, 11.29, 28.93], [-5.7, 10.48, 27.55], [-5.7, 8.06, 26.1], [-5.7, 10.49, 24.69], [-5.68, 8.06, 23.32], [-5.69, 10.46, 21.86], [-5.52, 7.97, 20.46], [-3.41, 11.29, 31.74], [-7.98, 7.25, 30.4], [-5.69, 8.06, 28.93], [-7.98, 7.25, 27.55], [-3.42, 11.29, 26.1], [-7.97, 7.26, 24.7], [-3.43, 11.29, 23.32], [-7.92, 7.3, 21.87], [-3.6, 11.38, 20.46]], "relaxed_positions_A": [[-2.29, 9.69, 6.93], [-4.57, 11.32, 6.67], [-4.57, 8.04, 6.66], [-4.56, 6.46, 9.11], [-2.28, 8.05, 9.02], [-6.85, 4.87, 9.03], [-2.28, 9.68, 11.32], [-4.56, 11.3, 11.32], [-4.56, 8.07, 11.32], [-4.56, 6.45, 13.6], [-2.28, 8.07, 13.6], [-2.28, 11.3, 13.6], [-2.26, 9.69, 15.86], [-4.56, 11.26, 15.97], [-4.57, 8.1, 15.97], [-4.59, 6.82, 18.42], [-2.17, 8.13, 18.28], [-6.56, 4.86, 18.19], [2.28, 3.23, 6.93], [-0.0, 4.87, 6.67], [-0.0, 1.59, 6.66], [-0.0, 0.0, 9.11], [-6.85, 8.05, 9.02], [2.28, 4.87, 9.03], [-6.85, 9.68, 11.32], [0.0, 4.84, 11.32], [0.0, 1.61, 11.32], [0.0, 0.0, 13.6], [-6.85, 8.07, 13.6], [2.28, 4.84, 13.6], [2.26, 3.22, 15.86], [-0.0, 4.85, 15.91], [-0.02, 1.58, 15.87], [-4.53, 12.53, 18.42], [-7.13, 8.04, 18.19], [2.17, 4.77, 18.28], [-2.29, 3.23, 6.93], [-4.57, 4.87, 6.67], [-0.0, 8.04, 6.66], [-0.0, 6.46, 9.11], [2.28, 8.05, 9.02], [-2.28, 4.87, 9.03], [-2.28, 3.23, 11.32], [-4.56, 4.84, 11.32], [0.0, 8.07, 11.32], [0.0, 6.45, 13.6], [2.28, 8.07, 13.6], [-2.28, 4.84, 13.6], [-2.28, 3.23, 15.84], [-4.55, 4.88, 15.87], [0.01, 8.05, 15.91], [0.0, 6.45, 18.16], [-2.1, 1.58, 18.18], [-2.46, 4.87, 18.18], [1.15, 3.22, 31.87], [1.15, 5.64, 30.53], [3.43, 6.44, 29.06], [1.15, 5.64, 27.68], [1.15, 3.22, 26.23], [1.14, 5.66, 24.77], [1.13, 3.22, 23.36], [1.23, 5.65, 21.98], [1.26, 3.22, 20.49], [3.44, 6.44, 31.87], [-1.13, 2.41, 30.53], [1.15, 3.22, 29.06], [-1.13, 2.41, 27.68], [3.43, 6.45, 26.23], [-1.15, 2.42, 24.75], [3.46, 6.5, 23.36], [-1.11, 2.52, 21.73], [3.41, 6.54, 20.59], [-1.13, 4.83, 31.87], [-1.13, 7.25, 30.53], [1.15, 8.06, 29.06], [-1.13, 7.25, 27.68], [-1.14, 4.83, 26.23], [-1.13, 7.24, 24.77], [-1.16, 4.82, 23.28], [-1.22, 7.25, 21.98], [-0.8, 5.1, 20.34], [1.15, 8.06, 31.87], [-3.41, 4.02, 30.53], [-1.13, 4.83, 29.06], [-3.42, 4.02, 27.68], [1.15, 8.06, 26.23], [-3.41, 4.02, 24.75], [1.16, 8.08, 23.28], [-3.44, 3.92, 21.73], [0.81, 7.8, 20.34], [-3.41, 6.44, 31.87], [-3.41, 8.86, 30.53], [-1.13, 9.67, 29.06], [-3.42, 8.86, 27.68], [-3.42, 6.45, 26.23], [-3.41, 8.86, 24.76], [-3.45, 6.4, 23.36], [-3.42, 8.9, 21.92], [-3.41, 6.36, 20.59], [-1.13, 9.67, 31.87], [-5.7, 5.64, 30.53], [-3.41, 6.44, 29.06], [-5.7, 5.64, 27.68], [-1.14, 9.67, 26.23], [-5.7, 5.63, 24.76], [-1.12, 9.68, 23.35], [-5.74, 5.59, 21.9], [-1.26, 9.68, 20.49], [-5.69, 8.06, 31.87], [-5.7, 10.48, 30.53], [-3.41, 11.28, 29.06], [-5.7, 10.48, 27.68], [-5.7, 8.06, 26.23], [-5.71, 10.49, 24.76], [-5.69, 8.05, 23.37], [-5.7, 10.45, 21.92], [-5.56, 8.02, 20.53], [-3.41, 11.28, 31.87], [-7.98, 7.25, 30.53], [-5.7, 8.06, 29.06], [-7.98, 7.25, 27.68], [-3.42, 11.29, 26.23], [-7.98, 7.26, 24.76], [-3.43, 11.3, 23.37], [-7.94, 7.3, 21.9], [-3.56, 11.33, 20.53]], "largest_force_eV_per_A": 0.034}, "run_times": ["structure search with the learned potential PET-MAD and D3 (126 atoms): 160 s on 16 vCPUs (AMD EPYC).", "r²SCAN+rVV10 relaxation of a slab in our DFT code, 3 runs (54 to 126 atoms): 57 to 350 s each on 16 vCPUs (AMD EPYC, Intel Xeon).", "r²SCAN+rVV10 single point of a slab in our DFT code, 3 runs (54 to 126 atoms): 27 to 221 s each on 16 vCPUs (Intel Xeon)."]}